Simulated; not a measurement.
{"title": "A matched pair for the selective deposition of Mo: MoO₂Cl₂, with SiMe₃(NMe₂) as the inhibitor, on Mo(110) and on crystalline HfO₂", "precursor": "MoO₂Cl₂ [dichlorodioxomolybdenum]", "inhibitor": "SiMe₃(NMe₂) [(dimethylamino)trimethylsilane]", "co-reactant": "H₂ [hydrogen]", "series": ["Selective deposition: MoO₂Cl₂ [dichlorodioxomolybdenum], after SiMe₃(NMe₂) [(dimethylamino)trimethylsilane], on two surfaces. The first is bare Mo(110), and the second is each member in turn"], "method": "Plane-wave PAW DFT, on periodic slabs. Learned potentials quenched any glass and proposed the poses and paths, and r²SCAN+rVV10 refined the lowest, so it gives the structures, bond lengths and charges. The other functionals' energies are single points on those structures, with hybrids only where the slab has a gap. A lower pose or path may exist, and only a few sorts of first reaction were searched. On a layer those were up to three sorts at what is left of the surface, and one attack on the inhibitor.", "known_errors": "Such calculations failed our test of whether they predict a measured selectivity. A kinetic rule, which we fixed beforehand, turned their energies into a call of growth on one surface, on the other, or with no selectivity. It was right for 22 of 50 published cases (44%), where always saying “no selectivity” is right for 25. Of the 25 selective cases it got 6 and had 3 backwards, and it called 9 of the other 25 selective. Where all the functionals agreed it was right for 19 of 38. On 24 further cases it got 11, as does that same guess. This tests the slabs, the energies and that rule together, and says nothing of any one energy's accuracy. The simpler comparisons of rates that are given here weren't tested themselves, and neither they nor the methods' agreement should be read as a forecast of whether or where a film grows. Each surface is one small, ideal patch, which is taken to stay as it is. A rate is that of the most reactive site that was found, however scarce, so a face with few such sites can seem as reactive as one with many. Steps, grain boundaries, dirt, later reactions, the precursor's decomposition in the gas and the growth of nuclei are left out, so a ratio of first steps' rates isn't a film's selectivity. This method's transition states missed our check against measurements: r²SCAN+rVV10 put 18 of 19, mostly of small molecules on silicon and metals, lower against the gas than experiments do, and was off by 0.38 eV on average (76% of their mean size, or 3.7 decades in a rate at 250 °C), and rev-vdW-DF2 by 0.30 eV (59%). A second check judged r²SCAN+rVV10's mean errors by pass marks that we fixed beforehand. Its measurements are mostly of small molecules, and its desorptions mostly of weakly bound ones, near 200 K. The 55 free-energy barriers to desorption from metals were 22% off, mostly too high, which passes, but is no better than guessing one value for all (rev-vdW-DF2 was 30% off, mostly too low, and misses). Without Au and Ag r²SCAN+rVV10's error is 32%, which would miss. The 31 on bare oxides and graphite were 18% off, which passes (rev-vdW-DF2 was 29% off, and misses). The 20 prefactors of desorption were 1.5 decades off, mostly too high, which only just passes, but is no better than guessing one value for all. The 16 free-energy barriers to a first reaction on metals were 26% off, mostly too low, which misses (rev-vdW-DF2 was 26% off, mostly too low, and misses). The 14 free-energy barriers to a layer's decomposition on metals were 51% off, mostly too high, which misses, and is no better than guessing one value for all (rev-vdW-DF2 was 50% off, and misses). The worst was four times too high, in a perfect layer that left its fragments no free site, and 3 more layers gave no value. The 10 chances that a precursor reacts at a collision were 4.2 decades off, too high in 8, which misses, and is no better than guessing one value for all (rev-vdW-DF2 was 4.0 decades off, too high in 8, and misses). About half of those references are our estimates from the dose that saturates a face, whereas the calculation is for its best site. The 12 chances that H₂ or CH₄ reacts at a collision with a metal were 1.6 decades off, too high in 12, which passes (rev-vdW-DF2 was 1.0 decades off, too high in 10, and passes). The 43 full layers' densities were 27% off, which misses. On metals the outcome was right for 42 of 43 molecules that react on heating, and 18 of 27 that leave whole, which misses. Another 5 of its slowest cases hadn't ended. No rate was checked for a precursor of Mo, Ru or Hf, on a native oxide, or for any precursor on a layer.", "definitions": "Energies are electronic ones, in eV, with no zero-point term. A binding energy, a top and a reaction energy count from the surface and the molecule apart, and are negative where they lie lower. A reaction's top is its highest saddle, or what stands in for one, and its products may lie higher still. Its barrier is that top above the whole molecule's bound state, as it's given. No barrier was searched between that state and the gas or a path's start, so the desorption barrier is taken as the binding's size. A reaction's values are those of the site where its path was followed, and its product may lie lower at another. A table of the fastest reaction's rates takes each method's own fastest at each temperature. But on a layer each reaction's way in from the gas was followed too, and gives the top where it's the harder step. A layer's loss counts from the intact layer, with any co-reactant apart. It's that of one of the better-held molecules, so a weaker one may go sooner, and the last ones later. A method that has no value for it is given r²SCAN+rVV10's in the fates. Those and the uptakes are a freshly dosed layer's, before any co-reactant. A star marks what is bound to the surface, and ·H a molecule or ligand that has taken up a hydrogen.", "rates": {"about": "Rates are by transition-state theory, from each named method's energies on r²SCAN+rVV10's structures, with a value for each temperature. The spread is the range of the methods' logarithms. rev-vdW-DF2 and optB88-vdW are close kin, so their agreement shows little. Gases are ideal, with their translation, rigid rotation, symmetry number and spin. Calculated vibrations are r²SCAN+rVV10's harmonic ones, of the whole molecule and of the surface's light atoms that it engages. A small imaginary one counts as real, and any under 50 cm⁻¹ is raised to that. Vibrations from the clean face are r²SCAN+rVV10's harmonic ones for the same sort of state without the inhibitor, so they leave out any entropy that crowding takes. Estimated vibrations come from a rule of ours, which turns a gas's rigid motions into soft vibrations and is fitted to calculated ones, so their prefactors are only typical ones. On 919 calculated states, most of them outside that fit, it misses the free energy's thermal part by 12% on average (about 13-fold in a rate at 280 °C), and by far more with bulky ligands, so it's shifted to match a like calculated state where there is one. Every site is taken to cover 0.2 nm², to match the calculated one, to ignore its neighbours and to trap each molecule that strikes it while it's empty. Desorption follows from that by detailed balance. “At once” marks a constant over kT/h, about 10¹³ s⁻¹, where this theory fails and no spread is given. A reaction's rate is how fast an unreacted site is converted for good, if that were its only reaction. A product can fall back until its by-product leaves, or until a further step uses it up, which is assumed to take a second. Only the time that a site spends unreacted is counted, so a rate can exceed that step's. A reaction with no barrier, whose product lies below the bound molecule, is taken straight from the gas, with no wait as that molecule, so its rate is an upper limit. A layer's group that leaves as a molecule counts as lost only once it's in the gas. An H atom that splits off an arriving molecule on a metal is assumed not to return. The rate includes the wait for a molecule, so it can't exceed the collisions, and methods that all reach that limit may still differ on the barrier. Tunnelling, other conformers and a weakly bound molecule's free gliding are left out, so the spread isn't the whole error. These are single steps on an ideal face, and not rates of growth.", "celsius": [250, 400, 550], "pressures_Pa": {"precursor": 10, "inhibitor": 100, "co-reactant": 100}}, "surfaces": {"Mo(110)": {"is": "bare Mo(110)", "work_function_eV": {"r²SCAN+rVV10": 4.74}}, "crystalline HfO₂": {"is": "hydroxylated monoclinic HfO₂(-111), with 2.3 terminal OH and 2.3 bridging OH per nm²", "note": "A terminal OH can lean over to bridge two Hf at almost no change of energy, so an adsorbate can move it. On the like face of ZrO₂ every OH is bridging.", "slab's_band_edges_from_the_vacuum_eV": {"r²SCAN+rVV10": {"highest_filled": -7.01, "lowest_empty": -2.15}, "HSE06-D3(BJ)": {"highest_filled": -7.74, "lowest_empty": -1.76}}}}, "precursor_on_the_clean_surfaces": {"Mo(110)": {"cell": "1.12 nm², 64 atoms before the gas, 3×3 k-points and 540 eV", "doubts": ["Some of these results are doubtful; see the notes after them."], "whole_molecule": {"held_by": "4 bonds between its Mo and the face's Mo, 4 bonds between its O and the face's Mo and 5 bonds between its Cl and the face's Mo", "shortest_distances_Å": {"its Mo to the face's Mo": 2.39, "its O to the face's Mo": 1.91, "its Cl to the face's Mo": 2.51}, "its_most_stretched_bond": "Mo–Cl, by 27%", "bader_charge_of_the_bound_molecule_e": -2.42, "binding_energy_eV": {"r²SCAN+rVV10": -5.06, "rev-vdW-DF2": -4.54, "optB88-vdW": -4.52, "spread": "0.54 eV (11%)"}, "vibrations": "calculated", "desorption": {"log10_prefactor_per_second_at_400_C": 17.6, "log10_rate_constant_per_second": {"r²SCAN+rVV10": [-30.1, -19.5, -12.7], "rev-vdW-DF2": [-25.1, -15.5, -9.5], "optB88-vdW": [-24.9, -15.4, -9.4], "spread": [5.2, 4.1, 3.3]}}}, "fastest_reaction_by_r²SCAN+rVV10_at_400_C": {"equation": "MoO₂Cl₂ → MoO₂Cl* + Cl*", "doubts": ["Some of these results are doubtful; see the notes after them."], "sort": "scission of its Mo–Cl bond", "bader_charge_of_the_gas's_atoms_at_its_end_e": -2.71, "reaction_energy_eV": {"r²SCAN+rVV10": -5.98, "rev-vdW-DF2": -5.35, "optB88-vdW": -5.3, "spread": "0.68 eV (11%)"}, "vibrations": "calculated", "notes_on_the_results": {"doubts": ["No barrier was found on the path to its product, so its rate is an upper limit.", "Its reaction energy is that of a lower form of the product, to which no way was calculated."]}}, "log10_rate_of_the_fastest_reaction_per_site_per_second": {"r²SCAN+rVV10": [4.2, 4.2, 4.1], "rev-vdW-DF2": [4.2, 4.2, 4.1], "optB88-vdW": [4.2, 4.2, 4.1], "spread": [0.0, 0.0, 0.0]}, "other_reactions": [{"equation": "MoO₂Cl₂ → MoOCl* + O* + Cl*, in which further bonds part too", "doubts": ["Some of these results are doubtful; see the notes after them."], "r²SCAN+rVV10": {"reaction_energy_eV": -6.15}, "notes_on_the_results": {"doubts": ["Another proposed path, which might be lower, came to nothing in DFT.", "One of its bonds parts where no saddle was located, so its saddle is that of another stage.", "Bonds other than its own changed too, and the energies include that."]}}], "notes_on_the_results": {"doubts": ["The bound molecule has a bond far longer than in the gas (Mo–Cl, by 27%), so it's only loosely called whole.", "The single point of the bound molecule has a force of 0.18 eV/Å, where the run that made its structure had 0.02. That run had no spin, and the single point has moments."]}}, "crystalline HfO₂": {"cell": "1.31 nm², 126 atoms before the gas, 1×1 k-points and 540 eV", "whole_molecule": {"held_by": "1 bond between its O and the face's Hf, 2 bonds between its Mo and the face's O and 1 bond between its Cl and the face's Hf", "shortest_distances_Å": {"its O to the face's Hf": 2.17, "its Mo to the face's O": 2.06, "its Cl to the face's Hf": 2.63}, "its_most_stretched_bond": "Mo–Cl, by 12%", "bader_charge_of_the_bound_molecule_e": -0.19, "binding_energy_eV": {"r²SCAN+rVV10": -2.4, "rev-vdW-DF2": -1.89, "optB88-vdW": -2.06, "HSE06-D3(BJ)": -2.44, "ωB97M-V": -2.41, "spread": "0.55 eV (23%)"}, "vibrations": "calculated", "desorption": {"log10_prefactor_per_second_at_400_C": 18.2, "log10_rate_constant_per_second": {"r²SCAN+rVV10": [-3.6, 1.3, 4.3], "rev-vdW-DF2": [1.3, 5.1, 7.5], "optB88-vdW": [-0.3, 3.8, 6.4], "HSE06-D3(BJ)": [-4.0, 1.0, 4.1], "ωB97M-V": [-3.7, 1.2, 4.3], "spread": [5.3, 4.1, 3.4]}}}, "fastest_reaction_by_r²SCAN+rVV10_at_400_C": {"equation": "O–H* + MoO₂Cl₂ → O–MoO₂Cl* + HCl", "sort": "exchange of its Cl with the face's O–H", "lengths_at_its_top_Å": {"O–H, parting": 1.05, "H–Cl, forming": 1.83, "Mo–O, forming": 1.93}, "barrier_eV": {"r²SCAN+rVV10": 0.4, "rev-vdW-DF2": 0.35, "optB88-vdW": 0.38, "HSE06-D3(BJ)": 0.45, "ωB97M-V": 0.68, "spread": "0.33 eV (83%)"}, "top_eV": {"r²SCAN+rVV10": -2.0, "rev-vdW-DF2": -1.54, "optB88-vdW": -1.68, "HSE06-D3(BJ)": -1.99, "ωB97M-V": -1.73, "spread": "0.46 eV (23%)"}, "reaction_energy_with_the_by_product_in_the_gas_eV": {"r²SCAN+rVV10": -1.82, "rev-vdW-DF2": -1.46, "optB88-vdW": -1.57, "HSE06-D3(BJ)": -1.81, "ωB97M-V": -1.74, "spread": "0.36 eV (20%)"}, "desorption_barrier_of_the_by_product_eV": {"r²SCAN+rVV10": 0.51, "rev-vdW-DF2": 0.44, "optB88-vdW": 0.49, "HSE06-D3(BJ)": 0.54, "ωB97M-V": 0.41, "spread": "0.13 eV (25%)"}, "vibrations": "calculated and estimated", "log10_prefactor_per_second_at_400_C": 14.3, "notes_on_the_results": {"doubts": ["A path with a saddle 0.30 eV lower was passed over, for its poorer product or its other stages."]}}, "log10_rate_of_the_fastest_reaction_per_site_per_second": {"r²SCAN+rVV10": [4.2, 4.2, 4.1], "rev-vdW-DF2": [4.2, 4.2, 4.1], "optB88-vdW": [4.2, 4.2, 4.1], "HSE06-D3(BJ)": [4.2, 4.2, 4.1], "ωB97M-V": [4.2, 4.2, 4.1], "spread": [0.0, 0.0, 0.0]}, "other_reactions": [{"equation": "MoO₂Cl₂ → MoO₂Cl* + Cl*", "r²SCAN+rVV10": {"reaction_energy_eV": -2.34}, "notes_on_the_results": {"doubts": ["No barrier was found.", "At 400 °C its product mostly falls back."]}}]}}, "inhibitor_on_the_clean_surfaces": {"Mo(110)": {"cell": "1.12 nm², 64 atoms before the gas, 3×3 k-points and 510 eV", "whole_molecule": {"held_by": "1 bond between its N and the face's Mo", "shortest_distances_Å": {"its N to the face's Mo": 2.45}, "its_most_stretched_bond": "Si–N, by 5%", "bader_charge_of_the_bound_molecule_e": -0.12, "binding_energy_eV": {"r²SCAN+rVV10": -1.33, "rev-vdW-DF2": -1.1, "optB88-vdW": -1.15, "spread": "0.23 eV (17%)"}, "vibrations": "calculated", "desorption": {"log10_prefactor_per_second_at_400_C": 18.3, "log10_rate_constant_per_second": {"r²SCAN+rVV10": [6.1, 8.9, 10.6], "rev-vdW-DF2": [8.4, 10.6, 12.0], "optB88-vdW": [7.9, 10.3, 11.7], "spread": [2.3, 1.7, 1.4]}}}, "fastest_reaction_by_r²SCAN+rVV10_at_400_C": {"equation": "SiMe₃(NMe₂) → C₅H₁₄NSi* + H*, by C–H scission", "doubts": ["Some of these results are doubtful; see the notes after them."], "sort": "scission of one of its C–H bonds", "lengths_at_its_top_Å": {"C–H, parting": 1.43}, "bader_charge_of_the_gas's_atoms_at_its_end_e": -1.11, "barrier_eV": {"r²SCAN+rVV10": 0.41, "rev-vdW-DF2": 0.4, "optB88-vdW": 0.48, "spread": "0.08 eV (20%)"}, "top_eV": {"r²SCAN+rVV10": -0.92, "rev-vdW-DF2": -0.7, "optB88-vdW": -0.67, "spread": "0.25 eV (27%)"}, "reaction_energy_eV": {"r²SCAN+rVV10": -2.35, "rev-vdW-DF2": -2.03, "optB88-vdW": -1.97, "spread": "0.38 eV (16%)"}, "vibrations": "calculated", "log10_prefactor_per_second_at_400_C": 12.0, "notes_on_the_results": {"doubts": ["By r²SCAN+rVV10 at 400 °C its H could return within a second, so its rate holds only if that H is carried off.", "Its reaction energy is that of a lower form of the product, to which no way was calculated."]}}, "log10_rate_of_the_fastest_reaction_per_site_per_second": {"r²SCAN+rVV10": [5.3, 5.2, 4.7], "rev-vdW-DF2": [5.3, 4.4, 3.5], "optB88-vdW": [5.2, 4.2, 3.3], "spread": [0.1, 1.0, 1.4]}, "other_reactions": [{"equation": "SiMe₃(NMe₂) → SiC₄H₁₂N* + CH₃*", "doubts": ["Some of these results are doubtful; see the notes after them."], "r²SCAN+rVV10": {"reaction_energy_eV": -2.36}, "notes_on_the_results": {"doubts": ["At 400 °C its product mostly falls back.", "Its reaction energy is that of a lower form of the product, to which no way was calculated."]}}, {"equation": "SiMe₃(NMe₂) → SiMe₃* + NMe₂*", "doubts": ["Some of these results are doubtful; see the notes after them."], "r²SCAN+rVV10": {"reaction_energy_eV": -2.42}, "notes_on_the_results": {"doubts": ["No path was found.", "On its path the molecule comes near its periodic image, so the values include that contact."]}}]}, "crystalline HfO₂": {"cell": "1.31 nm², 126 atoms before the gas, 1×1 k-points and 540 eV", "whole_molecule": {"held_by": "1 bond between its N and the face's Hf", "shortest_distances_Å": {"its N to the face's Hf": 2.52}, "its_most_stretched_bond": "Si–N, by 6%", "bader_charge_of_the_bound_molecule_e": 0.07, "binding_energy_eV": {"r²SCAN+rVV10": -1.25, "rev-vdW-DF2": -0.98, "optB88-vdW": -1.22, "HSE06-D3(BJ)": -1.32, "ωB97M-V": -1.33, "spread": "0.35 eV (28%)"}, "vibrations": "calculated", "desorption": {"log10_prefactor_per_second_at_400_C": 19.6, "log10_rate_constant_per_second": {"r²SCAN+rVV10": [9.2, 11.6, 13.0], "rev-vdW-DF2": [11.8, "at once", "at once"], "optB88-vdW": [9.6, 11.8, 13.2], "HSE06-D3(BJ)": [8.5, 11.0, 12.6], "ωB97M-V": [8.5, 11.0, 12.5], "spread": [3.3, null, null]}}}, "fastest_reaction_by_r²SCAN+rVV10_at_400_C": {"equation": "O–H* + SiMe₃(NMe₂) → O–SiMe₃* + HNMe₂", "sort": "exchange of its NMe₂ with the face's O–H", "lengths_at_its_top_Å": {"O–H, parting": 2.32, "H–N, forming": 1.02, "Si–O, forming": 1.76}, "barrier_eV": {"r²SCAN+rVV10": 0.81, "rev-vdW-DF2": 0.79, "optB88-vdW": 0.79, "HSE06-D3(BJ)": 0.77, "ωB97M-V": 0.84, "spread": "0.07 eV (9%)"}, "top_eV": {"r²SCAN+rVV10": -0.44, "rev-vdW-DF2": -0.19, "optB88-vdW": -0.43, "HSE06-D3(BJ)": -0.55, "ωB97M-V": -0.49, "spread": "0.36 eV (82%)"}, "reaction_energy_with_the_by_product_in_the_gas_eV": {"r²SCAN+rVV10": -1.08, "rev-vdW-DF2": -0.94, "optB88-vdW": -1.09, "HSE06-D3(BJ)": -1.24, "ωB97M-V": -1.12, "spread": "0.30 eV (28%)"}, "desorption_barrier_of_the_by_product_eV": {"r²SCAN+rVV10": 0.8, "rev-vdW-DF2": 0.57, "optB88-vdW": 0.72, "HSE06-D3(BJ)": 0.77, "ωB97M-V": 0.89, "spread": "0.32 eV (40%)"}, "vibrations": "calculated", "log10_prefactor_per_second_at_400_C": 12.6}, "log10_rate_of_the_fastest_reaction_per_site_per_second": {"r²SCAN+rVV10": [0.8, 0.2, -0.2], "rev-vdW-DF2": [-1.6, -1.7, -1.7], "optB88-vdW": [0.7, 0.1, -0.3], "HSE06-D3(BJ)": [1.9, 1.0, 0.5], "ωB97M-V": [1.3, 0.5, 0.1], "spread": [3.5, 2.7, 2.2]}, "other_reactions": [{"equation": "SiMe₃(NMe₂) → SiMe₃* + NMe₂*, with further changes of bonds", "r²SCAN+rVV10": {"reaction_energy_eV": -2.6}, "notes_on_the_results": {"doubts": ["Bonds other than its own changed too, and the energies include that.", "A path with a saddle 0.20 eV lower was passed over, for its poorer product or its other stages."]}}]}}, "inhibitor_layers": {"Mo(110)": {"form": "a layer of SiC₅H₁₄N from SiMe₃(NMe₂), held by C–Mo and N–Mo bonds (SiMe₃(NMe₂) → SiC₅H₁₄N* + ½ H₂)", "molecules_in_the_cell": 3, "molecules_per_nm2": 2.0, "height_Å": 5.5, "bonds_to_the_face": {"C–Mo": {"for_each_molecule": 2.3, "mean_Å": 2.36}, "N–Mo": {"for_each_molecule": 1.0, "mean_Å": 2.44}}, "share_of_the_face_hidden_from_above": 0.82, "widest_opening_from_above_Å": 1.9, "widest_opening_with_one_missing_Å": 7.2, "energy_of_adding_the_first_eV": {"r²SCAN+rVV10": -1.64, "rev-vdW-DF2": -1.46, "optB88-vdW": -1.42, "spread": "0.22 eV (13%)"}, "loss_by_heat": {"equation": "C₅H₁₄NSi* → CH₂* + C₄H₁₂NSi*", "doubts": ["Only the scission of one of each molecule's Si–C bonds was searched. Its other bonds may part far sooner.", "Some of these results are doubtful; see the notes after them."], "top_eV": {"r²SCAN+rVV10": 0.28, "rev-vdW-DF2": 0.26, "optB88-vdW": 0.36, "spread": "0.10 eV (36%)"}, "reaction_energy_eV": {"r²SCAN+rVV10": -0.34, "rev-vdW-DF2": -0.27, "optB88-vdW": -0.13, "spread": "0.21 eV (62%)"}, "vibrations": "calculated and estimated", "log10_rate_of_crossing_its_top_per_molecule_per_second": {"r²SCAN+rVV10": [10.1, 10.6, 11.0], "rev-vdW-DF2": [10.3, 10.8, 11.1], "optB88-vdW": [9.4, 10.1, 10.5], "spread": [0.9, 0.7, 0.6]}, "notes_on_the_results": {"doubts": ["By r²SCAN+rVV10 at 400 °C its product mostly falls back, so its rate of crossing is an upper limit on its decomposing by this path.", "In C₅H₁₄NSi* → CH₂* + C₄H₁₂NSi* nothing was followed to the gas. Its products lie where the path ended, which may be far above their lowest places. So the molecule may decompose nearly as fast as it crosses that top."]}}, "loss_by_H₂": {"equation": "C₅H₁₄NSi* + H₂ → SiMe₃(NMe₂) + H*", "doubts": ["Some of these results are doubtful; see the notes after them."], "reaction_energy_with_the_by_product_in_the_gas_eV": {"r²SCAN+rVV10": 0.46, "rev-vdW-DF2": 0.46, "optB88-vdW": 0.58, "spread": "0.12 eV (26%)"}, "vibrations": "calculated", "notes_on_the_results": {"doubts": ["Its path passes through a minimum at -1.47 eV in r²SCAN+rVV10, and its rate includes the wait there, with another state's vibrations standing in for that minimum's.", "This is of H₂'s binding. The bound molecule has a bond far longer than in the gas (H–H, by 25%), so it's only loosely called whole.", "The layer is crowded, in that its weakest molecule gains 0.4 eV less than a lone one in r²SCAN+rVV10. Any one molecule's loss can relieve that, so a fast loss may only thin the layer."]}}}, "crystalline HfO₂": {"form": "a layer of SiC₃H₉ from SiMe₃(NMe₂), held by Si–O bonds, in place of some of the face's H (SiMe₃(NMe₂) + H* → SiC₃H₉* + C₂H₇N)", "molecules_in_the_cell": 4, "molecules_per_nm2": 3.1, "height_Å": 3.8, "bonds_to_the_face": {"Si–O": {"for_each_molecule": 1.0, "mean_Å": 1.64}}, "share_of_the_face_hidden_from_above": 0.91, "widest_opening_from_above_Å": 1.7, "widest_opening_with_one_missing_Å": 3.2, "face's_protons_left_in_the_cell": {"O–H": 2}, "energy_of_adding_the_first_eV": {"r²SCAN+rVV10": -1.08, "rev-vdW-DF2": -0.91, "optB88-vdW": -1.05, "HSE06-D3(BJ)": -1.2, "ωB97M-V": -1.12, "spread": "0.29 eV (27%)"}, "loss_by_heat": {"equation": "C₃H₉OSi* + H* → C₃H₁₀OSi", "doubts": ["Some of these results are doubtful; see the notes after them."], "top_eV": {"r²SCAN+rVV10": 0.96, "rev-vdW-DF2": 0.89, "optB88-vdW": 0.93, "HSE06-D3(BJ)": 1.09, "ωB97M-V": 1.05, "spread": "0.20 eV (21%)"}, "reaction_energy_with_the_by_product_in_the_gas_eV": {"r²SCAN+rVV10": 1.95, "rev-vdW-DF2": 1.66, "optB88-vdW": 1.95, "HSE06-D3(BJ)": 2.09, "ωB97M-V": 2.09, "spread": "0.43 eV (22%)"}, "vibrations": "calculated", "log10_rate_per_molecule_per_second": {"r²SCAN+rVV10": [1.3, 5.2, 7.6], "rev-vdW-DF2": [4.1, 7.2, 8.7], "optB88-vdW": [1.3, 5.2, 7.6], "HSE06-D3(BJ)": [-0.1, 4.1, 6.7], "ωB97M-V": [-0.1, 4.2, 6.8], "spread": [4.2, 3.1, 2.0]}, "notes_on_the_results": {"doubts": ["A path with a saddle 0.14 eV lower was passed over, for its poorer product or its other stages.", "The step C₃H₉OSi* + H* → C₃H₁₀OSi uses up a cell's 2 remaining acidic H, so by itself it can take at most 2 of its 4 molecules, and only thins the layer.", "The layer is crowded, in that its weakest molecule gains 0.4 eV less than a lone one in r²SCAN+rVV10. Any one molecule's loss can relieve that, so a fast loss may only thin the layer."]}}}}, "precursor_on_a_full_layer": {"crystalline HfO₂": {"note": "These take the layer as given, though r²SCAN+rVV10 doesn't show it to stay at 250 or 400 or 550 °C.", "cell": "1.31 nm², with 174 atoms in the slab and its layer, 1×1 k-points and a cutoff of 540 eV", "doubts": ["Some of these results are doubtful; see the notes after them."], "whole_molecule": {"held_by": "no bond or hydrogen bond, going by distances", "shortest_distances_Å": {"its Mo to an inhibitor's H": 3.11}, "height_of_its_Mo_above_the_undisturbed_layer's_highest_heavy_atom_Å": 1.5, "bader_charge_of_the_bound_molecule_e": -0.01, "binding_energy_eV": {"r²SCAN+rVV10": -0.39, "rev-vdW-DF2": -0.28, "optB88-vdW": -0.46, "HSE06-D3(BJ)": -0.52, "ωB97M-V": -0.42, "spread": "0.24 eV (62%)"}, "vibrations": "estimated", "desorption": {"log10_rate_constant_per_second": {"r²SCAN+rVV10": ["at once", "at once", "at once"], "rev-vdW-DF2": ["at once", "at once", "at once"], "optB88-vdW": ["at once", "at once", "at once"], "HSE06-D3(BJ)": [12.8, "at once", "at once"], "ωB97M-V": ["at once", "at once", "at once"]}}}, "fastest_reaction_by_r²SCAN+rVV10_at_400_C": {"equation": "O–[C₃H₉Si]* + MoO₂Cl₂ → O–MoO₂Cl* + [C₃H₉Si]Cl, where the inhibitor's group is in square brackets", "doubts": ["Some of these results are doubtful; see the notes after them."], "sort": "an attack across the Si–O bond that anchors the inhibitor", "lengths_at_its_top_Å": {"Si–O, parting": 1.91, "Si–Cl, forming": 2.41, "Mo–O, forming": 1.86}, "barrier_eV": {"r²SCAN+rVV10": 0.83, "rev-vdW-DF2": 0.96, "optB88-vdW": 0.94, "HSE06-D3(BJ)": 0.85, "ωB97M-V": 0.86, "spread": "0.13 eV (16%)"}, "top_eV": {"r²SCAN+rVV10": 0.44, "rev-vdW-DF2": 0.68, "optB88-vdW": 0.48, "HSE06-D3(BJ)": 0.33, "ωB97M-V": 0.44, "spread": "0.35 eV (80%)"}, "reaction_energy_with_the_by_product_in_the_gas_eV": {"r²SCAN+rVV10": -0.96, "rev-vdW-DF2": -0.82, "optB88-vdW": -0.77, "HSE06-D3(BJ)": -0.98, "ωB97M-V": -0.89, "spread": "0.21 eV (22%)"}, "desorption_barrier_of_the_by_product_eV": {"r²SCAN+rVV10": 0.21, "rev-vdW-DF2": 0.04, "optB88-vdW": 0.32, "HSE06-D3(BJ)": 0.29, "ωB97M-V": 0.34, "spread": "0.30 eV (143%)"}, "vibrations": "calculated and estimated", "log10_prefactor_per_second_at_400_C": 10.8, "notes_on_the_results": {"doubts": ["Its saddle wasn't followed down to the reactants and the products."]}}, "log10_rate_of_the_fastest_reaction_per_site_per_second": {"r²SCAN+rVV10": [-6.6, -5.8, -5.0], "rev-vdW-DF2": [-9.2, -7.5, -6.5], "optB88-vdW": [-7.3, -6.1, -5.2], "HSE06-D3(BJ)": [-5.9, -5.0, -4.3], "ωB97M-V": [-5.7, -5.7, -5.0], "spread": [3.5, 2.5, 2.2]}, "notes_on_the_results": {"doubts": ["D3's coefficients for Mo switch near these structures, by a step of about 0.15 eV for each such atom, so HSE06-D3(BJ)'s values are less sure."]}}}, "precursor_on_a_layer_with_one_molecule_missing": {"Mo(110)": {"note": "These take the layer as given, though r²SCAN+rVV10 doesn't show it to stay at 250 or 400 or 550 °C.", "cell": "1.54 nm², with 130 atoms in the slab and its layer, 2×2 k-points and a cutoff of 540 eV", "not_searched": ["No further reaction was searched, since in the learned potential the precursor reacts freely with the face itself."], "whole_molecule": {"held_by": "bonding of its Mo to the face's Mo, bonding of its O to the face's Mo and bonding of its Cl to the face's Mo", "shortest_distances_Å": {"its Mo to the face's Mo": 2.47}, "height_of_its_Mo_above_the_undisturbed_layer's_highest_heavy_atom_Å": -2.9, "bader_charge_of_the_bound_molecule_e": -2.63, "binding_energy_eV": {"r²SCAN+rVV10": -5.57, "rev-vdW-DF2": -5.04, "optB88-vdW": -5.07, "spread": "0.53 eV (10%)"}, "vibrations": "estimated", "desorption": {"log10_prefactor_per_second_at_400_C": 18.2, "log10_rate_constant_per_second": {"r²SCAN+rVV10": [-34.4, -22.7, -15.3], "rev-vdW-DF2": [-29.3, -18.7, -12.0], "optB88-vdW": [-29.6, -18.9, -12.2], "spread": [5.1, 4.0, 3.3]}}}, "fastest_reaction_by_r²SCAN+rVV10_at_400_C": {"equation": "MoO₂Cl₂ → MoO₂Cl* + Cl*", "doubts": ["Some of these results are doubtful; see the notes after them."], "sort": "scission of its Mo–Cl bond", "reaction_energy_eV": {"r²SCAN+rVV10": -5.44, "rev-vdW-DF2": -4.91, "optB88-vdW": -4.96, "spread": "0.53 eV (10%)"}, "vibrations": "from the clean face and estimated", "notes_on_the_results": {"doubts": ["No barrier was found on the path to its product. By r²SCAN+rVV10 at 400 °C its product mostly falls back, so its rate rests on the assumed further step, and would be higher if that is quicker, as when its parts move apart on the metal or one of them desorbs.", "That nothing hinders its way from the gas is the learned potential's finding alone."]}}, "log10_rate_of_the_fastest_reaction_per_site_per_second": {"r²SCAN+rVV10": [-1.2, -1.0, -0.8], "rev-vdW-DF2": [-1.2, -0.9, -0.8], "optB88-vdW": [-1.1, -0.8, -0.7], "spread": [0.1, 0.2, 0.1]}}, "crystalline HfO₂": {"note": "These take the layer as given, though r²SCAN+rVV10 doesn't show it to stay at 250 or 400 or 550 °C.", "cell": "1.31 nm², with 162 atoms in the slab and its layer, 1×1 k-points and a cutoff of 540 eV", "not_searched": ["The products of scission of its Mo–Cl bond were only the bound precursor, with a bridging ligand."], "whole_molecule": {"held_by": "bonding of its Mo to the face's O, bonding of its Cl to the face's Hf and bonding of its O to the face's Hf", "shortest_distances_Å": {"its O to the face's Hf": 2.24, "its Cl to the face's Hf": 2.57, "its Mo to the face's O": 1.98}, "height_of_its_Mo_above_the_undisturbed_layer's_highest_heavy_atom_Å": -2.0, "bader_charge_of_the_bound_molecule_e": -0.24, "binding_energy_eV": {"r²SCAN+rVV10": -2.1, "rev-vdW-DF2": -1.57, "optB88-vdW": -1.81, "HSE06-D3(BJ)": -2.15, "ωB97M-V": -2.09, "spread": "0.58 eV (28%)"}, "vibrations": "estimated", "desorption": {"log10_prefactor_per_second_at_400_C": 17.1, "log10_rate_constant_per_second": {"r²SCAN+rVV10": [-1.6, 2.6, 5.2], "rev-vdW-DF2": [3.5, 6.6, 8.5], "optB88-vdW": [1.3, 4.8, 7.0], "HSE06-D3(BJ)": [-2.0, 2.3, 5.0], "ωB97M-V": [-1.4, 2.7, 5.3], "spread": [5.5, 4.3, 3.5]}}}, "fastest_reaction_by_r²SCAN+rVV10_at_400_C": {"equation": "O–[C₃H₉Si]* + MoO₂Cl₂ → O–MoOCl₂(O[C₃H₉Si])*, where the inhibitor's group is in square brackets", "doubts": ["Some of these results are doubtful; see the notes after them."], "sort": "an attack across the Si–O bond that anchors the inhibitor", "lengths_at_its_top_Å": {"Si–O, parting": 2.19, "Si–O, forming": 1.81, "Mo–O, forming": 1.99}, "barrier_eV": {"r²SCAN+rVV10": 0.82, "rev-vdW-DF2": 0.69, "optB88-vdW": 0.74, "HSE06-D3(BJ)": 0.87, "ωB97M-V": 1.02, "spread": "0.33 eV (40%)"}, "top_eV": {"r²SCAN+rVV10": -1.28, "rev-vdW-DF2": -0.88, "optB88-vdW": -1.07, "HSE06-D3(BJ)": -1.27, "ωB97M-V": -1.07, "spread": "0.40 eV (31%)"}, "reaction_energy_eV": {"r²SCAN+rVV10": -2.11, "rev-vdW-DF2": -1.73, "optB88-vdW": -1.89, "HSE06-D3(BJ)": -2.09, "ωB97M-V": -1.89, "spread": "0.38 eV (18%)"}, "vibrations": "estimated", "log10_prefactor_per_second_at_400_C": 13.2, "notes_on_the_results": {"doubts": ["By r²SCAN+rVV10 at 400 °C its product mostly falls back, so its rate rests on the assumed further step, and would be higher if that is quicker.", "Its own way in had a hump, which isn't counted, since in the learned potential another pose gets to the face more easily. No path between the two was searched.", "The search met a form of the layer that lies 0.25 eV below the one that it was given, and its energies count from that."]}}, "log10_rate_of_the_fastest_reaction_per_site_per_second": {"r²SCAN+rVV10": [0.1, 0.1, -0.2], "rev-vdW-DF2": [1.4, -1.1, -0.9], "optB88-vdW": [0.8, 0.6, 0.5], "HSE06-D3(BJ)": [-0.5, -0.4, 0.7], "ωB97M-V": [-1.9, -1.1, 0.2], "spread": [3.3, 1.7, 1.6]}, "notes_on_the_results": {"doubts": ["The search met a form of the layer that lies 0.25 eV below the one that it was given, and its energies count from that."]}}}, "comparison": {"about": "These are calculated steps on ideal slabs, and no forecast of whether or where a film grows, even where the methods agree. A rule that we built on such steps called 22 of 50 published cases of selective deposition rightly (44%), where always saying “no selectivity” gets 25. What follows comes from the same states as the rates above. The precursor's uptake is how often an empty site gains it for at least a second. Where the bound molecule stays that long, every collision is assumed to count, less any that a calculated saddle before that state turns back. Otherwise it's the collisions times the chance of its likeliest reaction that leaves its central atom there. It has a range where a product can fall back or carry that atom off, or where the whole molecule, if it ignored its neighbours, would fill most sites but leaves within a second, as the further step that uses that state up takes a second or no time. Where r²SCAN+rVV10 has a by-product leave within that second, its calculated exit is the further step, and gives no range. By our own criterion the inhibitor stays where a lone molecule takes the layer's form within 100 s at 100 Pa, and then can't return to the gas within a second. A form that loses an H to a metal, or an acidic one to a bare metallic nitride's N or a metal's adsorbed O (whose hop to the metal is assumed), stays instead unless it's over 0.2 eV uphill in free energy, with that H adsorbed or gone as H₂ at 0.1 Pa, and always where we lack the H's energy. The layer is then taken to be complete, unless heat removes one of its molecules, or takes one over the top of a scission on a metal (other than a β hydrogen's), within a second, which may only thin it, and the precursor then has no rate. Nor has it where a form that wouldn't last crosses such a top, or loses one of two fragments other than H, sooner than it returns to the gas. Otherwise, where no form stays the surface is taken to be clean, though a few molecules may still break there, and where only another form does, whose layer wasn't calculated, the precursor has no rate. A layer is full by our own cut-off on what a further molecule gains, and a missing molecule's site is as it was before the inhibitor came. Further bonds, cross-links and reactions of a molecule's leftover ligands are left out, and only a few sorts of loss were searched. A form that has given off a by-product is assumed not to return, though on a hydroxylated oxide it might, by taking a neighbouring OH's proton.", "the_inhibitor's_fate": {"Mo(110)": {"note": "These leave out a possible way of decomposing, which wasn't searched.", "r²SCAN+rVV10": ["thins or decomposes", "thins or decomposes", "thins or decomposes"], "rev-vdW-DF2": ["thins or decomposes", "thins or decomposes", "thins or decomposes"], "optB88-vdW": ["thins or decomposes", "thins or decomposes", "thins or decomposes"]}, "crystalline HfO₂": {"r²SCAN+rVV10": ["is thinned by heat", "is thinned by heat", "is thinned by heat"], "rev-vdW-DF2": ["is thinned by heat", "is thinned by heat", "is thinned by heat"], "optB88-vdW": ["is thinned by heat", "is thinned by heat", "is thinned by heat"], "HSE06-D3(BJ)": ["stays", "is thinned by heat", "is thinned by heat"], "ωB97M-V": ["stays", "is thinned by heat", "is thinned by heat"]}}, "log10_of_the_precursor's_uptake_on_Mo(110)_over_that_on_crystalline HfO₂": {"without the inhibitor": {"r²SCAN+rVV10": [0.0, 0.0, 0.0], "rev-vdW-DF2": [0.0, 0.0, 0.0], "optB88-vdW": [0.0, 0.0, 0.0], "spread": [0.0, 0.0, 0.0]}}, "at_400_C": {"without the inhibitor": "By r²SCAN+rVV10, on Mo(110) the precursor binds by 5.1 eV and stays, and is assumed to be taken up at every collision, which is an upper limit, as any barrier on its way in is left out. On Mo(110) its bound state already has a bond far longer than in the gas, and so is partly reacted. On crystalline HfO₂ the precursor is taken up by reacting (O–H* + MoO₂Cl₂ → O–MoO₂Cl* + HCl), at about 10^4 s⁻¹. Its calculated uptake is within tenfold on the two by all 3 methods. It's over 1 s⁻¹ on both by all 3 methods."}}, "run_times": {"about": "Measured hours of all the calculations that this pair draws on, most of which other records share. A card is a GPU.", "programs": ["dft", "dft", "PET-MAD-S 1.6.0", "dft-python", "simple-dftd3 1.7"], "r²SCAN+rVV10": {"core_hours": 1699.52}, "rev-vdW-DF2": {"core_hours": 144.01}, "optB88-vdW": {"core_hours": 133.3}, "HSE06-D3(BJ)": {"core_hours": 251.87, "card_hours": 0.01}, "ωB97M-V": {"core_hours": 972.12, "card_hours": 0.01}, "searches, and other runs": {"core_hours": 634.64, "card_hours": 0.33}}}